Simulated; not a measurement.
{"formula": "Cu2P2O7", "space_group": "C2/m", "property": "electric field gradients and quadrupole couplings", "method": {"name": "r²SCAN+U (U = 3 eV on Cu)", "program": "dft", "known_error": "In our tests on 74 crystals, none a known magnet or with a U, 83 quadrupole couplings lay typically 10% from the measured ones, but small ones can be far off, and in four salts with nearly degenerate d orbitals Fe's Mössbauer splittings were mostly 1.6 to 3 times too large."}, "notes": ["The gradients are for atoms at rest. Vzz is the tensor's principal value of largest size. A coupling is the size of eQVzz/h, for the isotope's tabulated quadrupole moment Q (Stone, IAEA, INDC(NDS)-0833, 2021). A site's number counts its element's sites in the structure's order.", "The gradients are those of the magnetic state, whose order, uneven filling of the orbitals or slight distortion can give a site a gradient or an asymmetry that the structure's symmetry forbids. Where it makes a site's atoms differ, the largest is given. An NQR line leaves out the hyperfine field of that order, which would split it.", "The remaining notes are on the crystal's structure and ground state.", "In our tests on ten oxides and oxychlorides of divalent Cu, the gap in r²SCAN with a U missed measured ones by 0.4 eV on average, and was from 1.0 too narrow to 0.4 too wide.", "r²SCAN+U can choose the wrong magnetic order, or give one to a crystal that really has none."], "caution": "Some of these results are doubtful; see the notes after them.", "structure": {"cell": {"a": 6.892, "b": 8.129, "c": 4.571, "beta": 109.56}, "sites": [["Cu", "4g", 0, 0.3119, 0], ["P", "4i", 0.2008, 0, 0.4081], ["O", "2c", 0, 0, 0.5], ["O", "4i", 0.3794, 0, 0.7209], ["O", "8j", 0.204, 0.1549, 0.2269]], "relaxed_in": "r²SCAN+U (U = 3 eV on Cu)", "starting_structure": "a calculated one from the Open Quantum Materials Database"}, "values": {"sites": {"Cu": {"Vzz_1e21_V_per_m2": -18.5, "asymmetry": 0.03, "Vzz_axis": "at 79° to its shortest bond (to O)", "isotope": "63Cu", "quadrupole_coupling_size_MHz": 98.3, "highest_NQR_line_MHz": 49.1}, "P": {"Vzz_1e21_V_per_m2": 6.4, "asymmetry": 0.28}, "O1": {"Vzz_1e21_V_per_m2": 15.8, "asymmetry": 0.03, "isotope": "17O", "quadrupole_coupling_size_MHz": 9.78, "highest_NQR_line_MHz": 2.93}, "O2": {"Vzz_1e21_V_per_m2": 9.27, "asymmetry": 0.9, "isotope": "17O", "quadrupole_coupling_size_MHz": 5.74, "highest_NQR_line_MHz": 1.54}, "O3": {"Vzz_1e21_V_per_m2": 9.95, "asymmetry": 0.65, "isotope": "17O", "quadrupole_coupling_size_MHz": 6.16, "highest_NQR_line_MHz": 1.73}}}, "ground_state": {"method": "r²SCAN+U", "program": "dft", "energy_above_hull_meV_per_atom": 0, "magnetic_order": "antiferromagnetic"}, "notes_on_the_results": {"notes": ["By Löwdin's projections, Cu's d orbitals hold 9.21 electrons, and dxy + dx²−y² − (dxz + dyz)/2 − dz² is −0.72, with z along the axis of Vzz. These counts move charge from anions to cations, so they compare only between sites with like neighbours, and to about 0.03 electron. A positive imbalance makes Vzz more positive, but uneven p orbitals, which aren't counted, often outweigh it.", "Where the asymmetry is near 1, Vzz's sign and axis say little.", "The remaining notes are on the crystal's structure and ground state.", "The crystal's relaxation began in space group P1 with 11 atoms in the primitive cell, and ended within 0.03 Å of the higher symmetry of space group C2/m.", "The electrons with a U may settle in several states, and this is the lowest that a search found in this cell."]}, "run_times": {"this_property": ["r²SCAN+U single point with electric field gradients (22 atoms, 180 k-points, spin-polarised): 42 s on 16 vCPUs (AMD EPYC).", "r²SCAN+U single point (22 atoms, 180 k-points, spin-polarised): 70 s on 16 vCPUs (AMD EPYC).", "Together these used 30 vCPU-minutes."]}}